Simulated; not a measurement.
{"formula": "Rb2YbMgBi2", "space_group": "P-4m2", "property": "Bader charges", "method": {"name": "r²SCAN+rVV10, with Bader's analysis of the density", "program": "our DFT code", "known_error": "In our tests on over 100 crystals, our DFT code's and VASP's mean charges of an element differed by 0.01 e in the median, and by about 0.3 e at most, in perchlorates, where our DFT code's match a calculation with all the electrons."}, "notes": ["A Bader charge is not an oxidation state: in a salt it's usually smaller, and in an alloy it also counts how the atoms share the space.", "Our own script averages the atoms' charges, and gives any maximum of the density on a bond between two like atoms of a non-metal or metalloid to those atoms.", "The values leave out spin–orbit coupling.", "The remaining notes are on the crystal's structure and ground state.", "r²SCAN binds trivalent Yb too weakly, by about 0.6 eV for each Yb atom beyond its usual error, and divalent YbCl₂ by 0.4, in our tests against measurement.", "r²SCAN puts ytterbium's filled 4f states too high, so the real gap may be much wider than r²SCAN's.", "With spin–orbit coupling a gap in r²SCAN+rVV10 is usually too narrow, so it needn't be nearer the real one than the gap without."], "structure": {"cell": {"a": 5.128, "c": 8.686}, "sites": [["Rb", "2g", 0, 0.5, 0.3571], ["Yb", "1a", 0, 0, 0], ["Mg", "1b", 0.5, 0.5, 0], ["Bi", "2g", 0, 0.5, 0.7991]], "relaxed_in": "r²SCAN+rVV10", "starting_structure": "a calculated one from the Open Quantum Materials Database"}, "values": {"mean_charges_e": {"Rb": 0.71, "Yb": 1.26, "Mg": 1.39, "Bi": -2.04}, "mean_basin_volumes_Å3": {"Rb": 33.4, "Yb": 20.7, "Mg": 10.4, "Bi": 65.2}}, "ground_state": {"method": "r²SCAN+rVV10", "program": "our DFT code", "energy_above_hull_meV_per_atom": 0, "magnetic_order": "none"}, "notes_on_the_results": {"notes": ["The remaining notes are on the crystal's structure and ground state.", "Spin–orbit coupling takes the ground state's density of states at the Fermi level from 0.00 to 2.16 per eV per atom."]}, "run_times": {"this_property": ["Our DFT code, r²SCAN+rVV10 single point with Bader charges (6 atoms, 150 k-points): 36 s on 4 vCPUs (Intel Xeon)."]}}